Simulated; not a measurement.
{"formula": "NdCu4Au", "space_group": "F-43m", "property": "orbital make-up of the electronic states", "method": {"name": "r²SCAN, with Löwdin's projections of the states", "program": "our DFT code", "known_error": "In our tests on 61 crystals, our DFT code and VASP agreed within 0.05 eV on a centre and 1 point on a share nine times in ten, but another choice of orbitals often changes a share by 10 to 60% of itself, and typically moves a centre by 0.1 eV, or by 0.3 for an early metal's d and 0.7 for a metal's p."}, "notes": ["Our DFT code projects the states on free atoms' orbitals, made orthogonal by Löwdin's method, and our own script averages over energy, so counts and shares are approximate.", "A shell's centre is the mean energy of the middle 80% of its filled states, over all its element's atoms, and its marks are the means around their 10% and 90% points. Its count includes its share of the bonds, so a formally empty shell has one too.", "Energies are from the Fermi level, and states are counted down to −12 eV, or −17 for Nd 5d. A shell may have gaps between its marks, so its centre is a mean and needn't be a level. Weight in a distant band can pull a mark far out, and the centre too.", "Densities of states are of both spins, and are converged to about 5%, except beside narrow peaks and in dips. Those at the Fermi level are averaged over about 0.1 eV, so beside a steep edge they take in its tail.", "The d shell of Nd is wide enough to take in part of the neighbours' states, so its weight in the filled states and at the Fermi level can be too high.", "These states are calculated without spin–orbit coupling, which would split Au 5d.", "The remaining notes are on the crystal's structure and ground state.", "Nd is calculated as trivalent, with its 4f electrons held in the core, so their moment and levels are left out. Its PAW file is pslibrary's, regenerated with an added f projector that was set by agreement with VASP.", "The ground state's values with spin–orbit coupling are our DFT code's without it, plus the changes that VASP finds in r²SCAN, since our DFT code can't add it with our PAW files that hold 4f electrons in the core."], "caution": "Some of these results are doubtful; see the notes after them.", "structure": {"cell": {"a": 7.168}, "sites": [["Nd", "4a", 0, 0, 0], ["Cu", "16e", 0.6234, 0.6234, 0.6234], ["Au", "4c", 0.25, 0.25, 0.25]], "relaxed_in": "r²SCAN", "starting_structure": "a calculated one from the Open Quantum Materials Database"}, "values": {"filled_shells": {"Nd 5d": {"electrons_per_atom": 2.8, "centre_eV": -2.87, "lower_mark_eV": -5.8, "upper_mark_eV": -0.2}, "Cu 3d": {"electrons_per_atom": 9.8, "centre_eV": -2.98, "lower_mark_eV": -4.2, "upper_mark_eV": -2.1}, "Au 5d": {"electrons_per_atom": 9.6, "centre_eV": -4.72, "lower_mark_eV": -5.6, "upper_mark_eV": -2.8}}, "states_at_the_fermi_level_per_eV_per_atom": 0.4, "mean_states_per_eV_per_atom_in_ranges_from_the_fermi_level": {"−1.5 to 0 eV": 0.32, "−0.3 to 0 eV": 0.62, "0 to 0.3 eV": 0.31, "0 to 1.5 eV": 0.22}, "shares_at_the_fermi_level_percent": {"Nd 5d": 30, "Cu 3d": 22, "Au 5d": 2, "the rest": 47}, "states_at_the_fermi_level_per_eV_per_atom_of_its_element": {"Nd 5d": 0.71, "Cu 3d": 0.13, "Au 5d": 0.037}}, "ground_state": {"method": "r²SCAN", "program": "our DFT code", "energy_above_hull_meV_per_atom": 3, "magnetic_order_without_4f_moments": "none"}, "notes_on_the_results": {"notes": ["Within 1.5 eV of the Fermi level the density of states, per eV and atom and averaged over about 0.1 eV, is highest (0.65) at −0.20 eV. It stays above half of that from −0.53 to +0.03 eV. Unaveraged, it is under 0.002, as in a gap or a very light band, from about +1.26 to +1.56 eV.", "The rest of the states lies in shells that aren't named, such as most elements' outer s, or in no orbital, as between the atoms. At the Fermi level it is so large that the named shells are a poor description. Most metals' empty p shells aren't projected on, so their neighbours' counts and shares take in part of that weight."]}, "run_times": {"this_property": ["Our DFT code, r²SCAN single point with density of states (6 atoms, 9×9×9 k-mesh, 16×16×16 k-mesh for the density of states): 34 s on 4 vCPUs (AMD EPYC)."]}}